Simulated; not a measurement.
{"formula": "BaSnV2O8", "space_group": "P-3", "property": "relaxed structure and formation energy", "method": {"name": "r²SCAN", "program": "dft", "known_error": "On oxides and halides in our tests, it missed measured formation enthalpies by 0.07 eV per atom and volumes by 1% on average. Its competing phases and elements may have used any of our builds. Put on one zero, their energies agreed within 0.13 meV per atom in nine of ten, but about one magnetic run in fifty ended in another state."}, "notes": ["A learned potential took the relaxation's first steps, and DFT finished it. No distortion of lower symmetry was looked for, except any that an order of spins or orbitals brings, so the crystal may be unstable against one.", "The values with spin–orbit coupling rest on a further run, with no atom moved. All the others leave it out.", "The hull is built from a list of measured and predicted phases of these elements, in the same method. Most of those were relaxed by a learned potential and then loosely by DFT, which in a few left the potential's cell as it was.", "In our tests the cohesive energies of 22 transition metals missed by 0.4 eV per atom on average, and a compound carries its elements' errors in proportion.", "A label such as O1 counts that element's sites, in the structure's order.", "In our tests on thirteen oxides of pentavalent V, the gap in r²SCAN was from 13% narrower than the measured one to 30% wider, and more often wider."], "structure": {"cell": {"a": 5.385, "c": 7.417}, "sites": [["Ba", "1a", 0, 0, 0], ["Sn", "1b", 0, 0, 0.5], ["V", "2d", "1/3", "2/3", 0.261], ["O", "2d", "1/3", "2/3", 0.0391], ["O", "6g", 0.0779, 0.3257, 0.3277]], "relaxed_in": "r²SCAN", "before_relaxation": {"source": "a calculated one from the Alexandria database", "space_group": "P-3", "cell": {"a": 5.55, "c": 7.492}, "sites": [["Ba", "1a", 0, 0, 0], ["Sn", "1b", 0, 0, 0.5], ["V", "2d", "1/3", "2/3", 0.26], ["O", "2d", "1/3", "2/3", 0.0359], ["O", "6g", 0.0958, 0.3238, 0.3261]]}}, "values": {"formation_energy_eV_per_atom": -2.598, "energy_above_hull_meV_per_atom": 9, "cohesive_energy_eV_per_atom": 5.71, "band_gap_eV": 3.78, "gap_is_direct": false, "least_direct_gap_eV": 3.9, "density_g_per_cm3": 4.33, "volume_Å3_per_atom": 15.52, "magnetic_order": "none", "formation_energy_with_spin_orbit_eV_per_atom": -2.596, "band_gap_with_spin_orbit_eV": 3.78, "least_direct_gap_with_spin_orbit_eV": 3.9, "dimensions_of_bonding": 3, "is_polar": false, "nearest_neighbours_Å": {"V–O": 1.65, "Sn–O": 2.04, "Ba–O": 2.9}, "neighbours": {"Ba": "12 O (6 at 2.90 and 6 at 3.12 Å) [distorted BaO₁₂ cuboctahedron]", "Sn": "6 O at 2.04 Å [SnO₆ octahedron, angles 85 to 95°]", "V": "4 O (1 at 1.65 and 3 at 1.73 Å) [VO₄ tetrahedron]", "O1": "1 V at 1.65 Å and 3 Ba at 3.12 Å", "O2": "1 V at 1.73 Å, 1 Sn at 2.04 Å (V–O–Sn 144°) and 1 Ba at 2.90 Å"}, "shortest_distances_of_other_pairs_Å": {"Sn–V": 3.58, "Ba–V": 3.66, "Ba–Sn": 3.71}, "lowest_mixture_of_other_formulas": [{"formula": "BaV2O6", "space_group": "C222", "share_of_atoms": 0.75, "formation_energy_eV_per_atom": -2.843, "structure_is_from": "the Materials Project"}, {"formula": "SnO2", "space_group": "P4_2/mnm", "share_of_atoms": 0.25, "formation_energy_eV_per_atom": -1.869, "structure_is_from": "the Materials Project"}], "energy_above_that_mixture_meV_per_atom": 1}, "notes_on_the_results": {"notes": ["Through its 12 O, Ba shares faces with 2 Sn, and edges with 6 Ba and 6 V. Through its 6 O, Sn shares faces with 2 Ba, and corners with 6 V. Through its 4 O, V shares edges with 3 Ba, and corners with 3 Sn.", "The formation energy is relative to bcc Ba, grey Sn, bcc V and O₂ molecules.", "The crystal lies 9 meV per atom above another structure of this formula, one from our own calculations in space group C2/m. That structure has a formation energy of −2.607 eV per atom and 15.9 Å³ per atom, and is listed with 12 atoms in its primitive cell. On its own mesh of k-points, that structure's gap is 3.7 eV in r²SCAN.", "No moments survive from a start with parallel spins.", "The band gap is indirect, from M to a point near k = (0.65, −0.33, 0.25). The least direct gap lies at M. Here k is in the reciprocal axes of the conventional cell."]}, "run_times": {"relaxation_and_ground_state": ["The learned potential PET-OMat, first guess at the structure, which DFT may not use (12 atoms): 9 s on 4 vCPUs (Intel Xeon).", "r²SCAN single point, 3 runs (12 atoms): from 7 s (36 k-points) to 11 s (192 k-points) on 4 vCPUs (AMD EPYC), summing to 26 s.", "r²SCAN relaxation (12 atoms, 48 k-points, 8 steps): 14 s on 4 vCPUs (AMD EPYC).", "r²SCAN single point with band energies, 3 runs (12 atoms, 48 k-points): from 9 s (bands at 49 k-points) to 13 s (bands at 53 k-points) on 4 vCPUs (AMD EPYC), summing to 31 s.", "r²SCAN+SOC single point with band energies (12 atoms, 36 k-points, bands at 10 k-points): 8 s on 16 vCPUs (AMD EPYC).", "Together these used 7.5 vCPU-minutes."]}}